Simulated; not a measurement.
{"film": "Cu", "face": "Cu(111)", "precursor": "Cu(hfac)(vtms)", "co_reactants": ["Zn(C2H5)2"], "abbreviations": {"vtms": "vinyltrimethylsilane, SiC5H12", "Hhfac": "hexafluoroacetylacetone (enol), C5H2O2F6", "hfac": "hexafluoroacetylacetonate, C5HO2F6"}, "about": "A calculated cycle of thermal atomic layer deposition (ALD), in growth on one face of the film itself, so it says nothing of nucleation on another material. Its values are calculated, and use a measurement only where they say so. The precursor and the process may never have been tried, and volatility wasn't calculated. * marks an adsorbed species, (g) a gas and (s) a solid. Formulas show which atoms are joined, and no multiple bonds.", "caveat": "In rev-vdW-DF2's tests of this slab with Cl, CO and an adatom, a finer k-mesh than the energies' moved an energy of adsorption by up to 0.02 eV (1.4%), a wider cell (where the site was the same) by 0.03 eV (2.2%), and more held layers by 0.04 eV (3.0%), where the percentages are of those energies' mean size.", "series": ["Thermal ALD on Cu(111) with Zn(C2H5)2, in which the metal's precursor changes", "Thermal ALD on Cu(111) from Cu(hfac)(vtms), in which the co-reactant changes", "Thermal ALD from Cu(hfac)(vtms) and Zn(C2H5)2, in which the film or its face changes"], "conditions": "Cu(hfac)(vtms) at 10 Pa for 2 s, then Zn(C2H5)2 at 100 Pa for 10 s, each followed by 5 s in vacuum.", "method": {"slab": "The slab was cut from the crystal at rev-vdW-DF2's lattice (a = 3.608 Å), and is 6.2 Å thick, with its lowest 50% of atoms held.", "dft": "Plane-wave PAW DFT in our DFT code. Each adsorbed fragment and each step was calculated alone on a slab about 11 to 14 Å wide. Learned potentials proposed poses and paths, and rev-vdW-DF2 gave the structures and the adsorbates' harmonic vibrations. r²SCAN+rVV10, optB88-vdW and RPBE are single points on those. optB88-vdW is close kin to rev-vdW-DF2, so their agreement shows little. RPBE has no dispersion, and can leave a molecule unbound on those structures, which acts as a false barrier to its landing, so its kinetics means little for bulky precursors.", "network": "The steps were listed by rule: the loss of each ligand, the scissions of small fragments, chosen transfers of H and of ligands, and the ways to volatile products. A step outside that list may be faster. A metal complex or silane that any of our cycles doses is taken only in the pose in which it lands, even where a step makes it on the face. Some have a form that is lower by 0.2 to about 2 eV, so such a step can be far too slow. A larger ligand breaks down only by the one or two routes that a rough search with the learned potential PET-MAD found easiest, and takes H in one order. That choice matters: for one Ru precursor, adding other cycles' carbon fragments cut the growth 7 to 600 times, and the precursor's own deposition thousands of times. The co-reactant by itself runs on all this cycle's steps, which depend on the precursor's ligands, so its own deposit, and whether growth counts as self-limited, can differ greatly between cycles on one face.", "rates": "Harmonic transition-state theory, on the adsorbates' own modes less a saddle's lowest, with those under 50 cm⁻¹ raised to that, and ideal gases with their full entropy. There's no tunnelling, and equivalent paths count once. Diffusion and a molecule's landing in its adsorbed state are assumed to have no barrier. An atom joins or leaves a solid, with no barrier, as a bare adatom. On a flat face a lone one usually lies well above the solid, so the last ligand may leave more easily at a real step or island. A metal atom can also do so with one of the face's O, as at a kink, and in a further run with one halogen. Either can give etching, which may or may not be real. Where DFT's layers of a compound film's own elements, or of Al or Zn, gather into islands, atoms also pass straight between those and the solids, which can speed etching as well as growth, though a step's values are a lone adatom's. Other atoms first have to leave theirs.", "simulation": "Our own mean-field rate equations, with 15 sites a nm² and nothing fitted to measurements, ran from the clean face for up to 100 cycles. Residues can go on building up for thousands, so even a growth that isn't marked as still changing may later fall, or stop. By-products never return, one with a metal, Si or B but no C or H leaves no faster than its vapour pressure in that functional allows (where it isn't also a reactant, and the calculated solids and 100 Pa of O2 can make it up; RPBE's is often many powers of ten above the others', and can give false etching), and the face keeps its structure. In a cycle, residues stay on top and block the face, and a solid that their chemical potentials favour is only noted. The precursor was also run by itself, on the steps that all its cycles on this face share, and once more with its metal's carbides, nitrides, oxides and phosphides free to grow and one atomic layer of the film within reach. Any carbon of its own can also become graphite, with no barrier, in a third such run, and in no other. In those three its own O, and its N except on a nitride, are crowded as its other fragments are. No other solid has a surface of its own, so the model can miss the growth of an oxide that ends a real window. The cycles ended sooner only where they repeated exactly, or were very slow to integrate. Any others are marked as still changing if their deposit varied by over 5% plus 0.005 atoms a nm² in the last 30, unless they swing. A swing's mean can depend on the time steps. Bare foreign adatoms that are under 1e-20 a site name no solid, unless the face also holds islands of them, or bare carbon chains.", "crowding": "A fragment's binding weakens as in DFT's layers of it, or of one with the same two or more atoms other than H, and steeply beyond the densest, which a small cell can make too sharp for a large ligand. Any other, and NH3, is raised by the layer's spreading pressure times its van der Waals footprint, and if it's volatile by at most its binding. Any attraction in DFT's layers is left out, unless single atoms gather into islands. A gas with a calculated vapour pressure counts as volatile above 1e-4 Pa, a sharp switch that can itself start or stop the growth. Only this cycle's own layers lend their curves, so another cycle on this face may crowd the same fragment differently. A molecule that may lie on top of the layer takes almost no room, so one that evaporates slowly can pile up past a layer. A metal complex's saddle is raised as its reactants are, and any other by the mean of its two sides. There are no hydrogen bonds between unlike species, so NH3 and H2O are hindered too much. In 5678 of our rev-vdW-DF2 calculations of a fragment or a saddle in a layer of another, made after this rule was chosen, the mean rise was 0.52 eV, and 0.80 eV by this rule, whose mean error was 0.50 eV (77% of the rises' mean size). 40% of those layers were of O, CO, Cl or F, and 75% on pure metals. A full layer can jam, since a step's products need their whole size in it, which can give a false lack of growth. Growth can be very sensitive to those sizes: making one residue 7% smaller cut one cycle's a hundredfold, and giving fragments that differ only in H their own sizes, in place of one, moved some onsets by over 200 K, in several functionals alike. The model also assumes that H crowds only H, that bare metal atoms crowd only each other, that a co-reactant's own O, N, halogen, Si, B, Al or Zn species crowd only each other (but for O beside a halide or oxide precursor), and that all the rest crowd each other. In DFT's layers those groups do crowd each other. The assumption stands in for a real layer's defects and for reactions on top of it, so the groups' amounts can add up to more than a real face holds. One further run has a single group. Where a layer was calculated in two cells, and its lone fragment binds more strongly in the wider one than in the narrower, that gain is left out, as is any smaller repulsion."}, "checks_against_measurements": ["This model missed our pass mark against published processes (70% of each outcome right, and temperatures within 50 K, better than guessing their median and 75% in order). So did an earlier version, whose cases guided its changes. It ran at its own doses, on flat faces, and is fitted to no case, but wasn't built blind to any. Growth counted, self-limited or not, at any temperature that the paper tried, unless one foreign solid stayed favoured. The figures are rev-vdW-DF2's. Its new cases are too few for a pass. Of 6 processes that grew the metal, it grew it in 3, but all of those are just old cases with one more dose. In 6 that grew an oxide or a nitride, it grew no metal, but nothing else either. For 7 precursors, its temperatures of decomposition were a mean 219 K from the published ones (42% of the absolute temperature; +162 K with its sign), or 120 K (23%; +40 K) if their carbon can become graphite, against 85 K for guessing their median. Many of the published ones are only upper bounds, and one is disputed. On the old cases, which are no test of the changes, it grew the metal in 19 of the 24 that did (RPBE in 4, and rev-vdW-DF2 in 2 if every adsorbate crowds every other), and wrongly in 3 of the 11 that didn't. It was off by 78 K (16%; +58 K) in 18 lowest reported temperatures of growth, against 47 K for guessing, and by 267 K (50%; +255 K) in 8 of decomposition, or 126 K (24%; +37 K) with graphite, against 86 K. Temperatures outside 50 to 650 °C count as those ends, and without graphite 9 of the 15 precursors didn't decompose below 650 °C. Most of the processes that grew the metal burn the ligands of Ru, Rh or Ir, and none confirms the model's growth from a chloride, or of a silicide or an aluminide.", "The model also missed our pass mark on published processes for Co, Cu, Ni, Pt, W and four nitrides, with no silicide or aluminide among them. They were listed beforehand, but the model was then changed after runs on closely related cycles, and a few weren't calculated. In rev-vdW-DF2 it grew the metal in 13 of 15 that did (7 if every adsorbate crowds every other, and 4 in RPBE), though two of those were only a Cu precursor's own decomposition. The count stayed at 13 until more of nitrogen's steps were added, which made it 14, but that came after these results had been seen, so the gain is no test. It grew the metal in just 2 of 12 more that had been set aside as poorer tests. It grew a conducting nitride in 2 of 10 that did, and only from 450 °C. Of 28 that gave an oxide, another nitride or nothing, it wrongly grew the conductor in 11 (4 with that crowding), and nothing in 14. With O₂ or O₃ as the only co-reactant, all 12 processes of Co, Cu, Ni and W really gave oxides, but it gave the metal in 7. It was off by a mean 122 K (23% of the absolute temperature; +89 K with its sign) in 11 lowest reported temperatures of growth, most of all on the nitrides, against 79 K for guessing their median. In 11 temperatures of decomposition, many only bounds and none on Cu or Ni, it was off by 264 K (51%; +264 K), or 135 K (26%; +84 K) with graphite, against 66 K. Those figures count as 650 °C the 2 that didn't grow below that, and the 7 that didn't decompose (1 with graphite).", "Against the tabulated enthalpies of 26 whole reactions of 12 precursors (halides, carbonyls and RuO₄), for each molecule of precursor, the mean absolute error was 1.57 eV (47% of the mean size) in rev-vdW-DF2, 1.59 (47%) in r²SCAN+rVV10, 1.94 (57%) in optB88-vdW and 1.76 (52%) in RPBE. Every one was too far uphill in every method, so the methods' spread doesn't show this error. VASP repeated three of them in all but RPBE, and was a further 0.05 to 0.36 eV uphill (2% to 13% of the error). In rev-vdW-DF2, 93 differences between them of over 0.3 eV (5.1 on average) were 15% off, and 95% had the right sign. So rev-vdW-DF2 missed our pass mark (0.5 eV and 15%). For 3 that burn two precursors' ligands, the mean absolute error was 5.53 eV (8.9% of the mean size) in rev-vdW-DF2, 4.46 (7.1%) in r²SCAN+rVV10, 5.67 (9.1%) in optB88-vdW and 4.88 (7.8%) in RPBE. So rev-vdW-DF2 missed our pass mark (the same).", "Against 15 barriers of small molecules on Ru, Rh, Ir and NiAl, derived from measurements (three are those of functionals that match molecular beams, one of them RPBE), the mean absolute error was 0.41 eV (46% of the mean size) in rev-vdW-DF2, 0.50 (55%) in r²SCAN+rVV10, 0.35 (39%) in optB88-vdW and 0.16 (18%) in RPBE. On average rev-vdW-DF2 put the 7 from the gas 0.56 eV (77%) too low, the 5 splittings on the surface 0.29 eV (31%) too low and the 3 recombinations 0.28 eV (22%) too high. In rev-vdW-DF2, 29 differences between them of over 0.2 eV (0.87 on average) were 58% off, and 86% had the right sign. So rev-vdW-DF2 missed our pass mark (0.2 eV and 25%, with differences under 50% off and 85% right in sign). RPBE met it. Trends between faces are barely tested. No measured case had a halogen, a precursor or a large ligand, or was on Mo or a silicide.", "Against 9 binding energies of H, O and small molecules on Ru, Rh and Ir, derived from measurements, the mean absolute error was 0.33 eV (29% of the mean size) in rev-vdW-DF2, 0.49 (43%) in r²SCAN+rVV10, 0.33 (29%) in optB88-vdW and 0.29 (25%) in RPBE. In rev-vdW-DF2, all of them were too strong. RPBE's error is mostly that of NH₃ and two alkanes, which it binds too weakly or not at all. In rev-vdW-DF2, 7 differences between them of over 0.2 eV (0.61 on average) were 25% off, and 100% had the right sign. So rev-vdW-DF2 missed our pass mark (0.2 eV and 25%, with differences under 50% off and 85% right in sign). Trends between faces are barely tested. No measured case had a halogen, a precursor or a large ligand, or was on Mo or a compound."], "this_network": {"fragments": 87, "steps": {"with a saddle": 114, "with no saddle on their lowest proposed path": 1, "with an estimated top": 4, "dropped, since a fragment of theirs falls apart by itself": 2}, "layers": 16}, "how_steps_are_given": "Each functional's list is the reaction energy and the barrier (electronic, in eV), and log10 of the rate constant per second at 200, 300 and 400 °C. All are for the bare face, and count from reactants that lie apart, so crowding changes them. A rate is the constant times each reactant's coverage, and a landing's is for one site at its dose's pressure. The bonds and the prefactor are rev-vdW-DF2's, and the prefactor goes with the electronic barrier at 300 °C. The lists of fastest steps rank only scissions, chosen transfers and desorption, and not additions or most other reverse steps, which may be faster.", "cycle": {"simulation": "rev-vdW-DF2's at 75 °C", "outcome": "self-limited growth", "its last cycle's balance for each Cu atom, to two figures, without traces but with side reactions, which an endless supply of gas can make huge": "Cu(hfac)(vtms)(g) + Zn(C2H5)2(g) → Cu(s) + 0.95 Zn(C2H5)(hfac)(g) + 0.061 Zn(g) + vtms(g) + 0.69 C2H4(g) + 0.38 C2H6(g) + 0.13 H2(g)", "route": "One closed route along that cycle's net flows, for one unit of Cu. Others run beside it, so its net reaction needn't be the balance.", "net": {"reaction": "Cu(hfac)(vtms)(g) + Zn(C2H5)2(g) → Cu(s) + Zn(C2H5)(hfac)(g) + vtms(g) + 1/2 C2H4(g) + 1/2 C2H6(g)", "electronic energy, and free energy at 200, 300 and 400 °C with each gas at 1 bar, in eV": {"rev-vdW-DF2": [-0.72, -1.55, -1.71, -1.87], "r²SCAN+rVV10": [-0.79, -1.62, -1.78, -1.94], "optB88-vdW": [-0.71, -1.54, -1.7, -1.86], "RPBE": [-0.73, -1.55, -1.72, -1.88]}, "agreement": "The functionals agree on the sign at 300 °C, where they differ by up to 0.08 eV, or 5% of its mean size.", "by_other_methods": {"about": "Enthalpy at 298 K, partly from measurement. The gases and the solid's free atoms are in each method, in Gaussians, with rev-vdW-DF2's vibrations. The atoms condense by their elements' measured enthalpies of sublimation (CRC Handbook, 2000), and a compound forms from its elements in rev-vdW-DF2. It has no spin–orbit coupling, whose lowering of a heavy atom would put deposition further downhill. No rate or simulation uses it. Against the tabulated enthalpies of 12 reductions of gaseous halides and oxides by H₂, the mean absolute error was 0.46 eV (20% of the mean size) in ωB97M-V, 0.55 (23%) in ωB97M(2) and 0.35 (15%) in CCSD(T). So ωB97M-V missed our pass mark (0.5 eV and 15%). On the 26 reactions by which the slabs' methods were checked, the mean absolute error was 0.72 eV (21% of the mean size) in ωB97M-V, 0.85 (25%) in ωB97M(2) and 0.32 (9.4%) in CCSD(T). On the 3 that burn ligands, the mean absolute error was 1.68 eV (2.7% of the mean size) in ωB97M-V, 1.68 (2.7%) in ωB97M(2) and 0.32 (2.1%) in CCSD(T) (on the 1 that gave a value). No scored case had Rh or Ir.", "enthalpy_at_25_°C_eV": {"CCSD(T)": -0.52, "ωB97M-V": -0.92, "ωB97M(2)": -0.52}}}, "doses": [{"dose": "Cu(hfac)(vtms)", "sum": "Cu(hfac)(vtms)(g) + Zn(C2H5)* → Cu(s) + Zn(C2H5)(hfac)(g) + vtms(g)", "steps": [{"step": "Cu(hfac)(vtms)(g) → Cu(hfac)(vtms)*", "rev-vdW-DF2": [-1.21, 0.0, 3.6, 3.6, 3.5], "r²SCAN+rVV10": [-1.69, 0.0, 3.6, 3.6, 3.5], "optB88-vdW": [-1.57, 0.0, 3.6, 3.6, 3.5], "RPBE": [0.81, 0.81, -10.1, -8.4, -7.2]}, {"step": "Cu(hfac)(vtms)* → Cu(vtms)* + hfac*", "rev-vdW-DF2": [0.3, 0.3, 10.7, 11.3, 11.7], "r²SCAN+rVV10": [0.18, 0.18, 11.9, 12.1, 12.2], "optB88-vdW": [0.41, 0.41, 9.4, 10.3, 10.9], "RPBE": [0.07, 0.07, 12.7, 12.7, 12.8], "bonds_at_the_saddle": "Cu–O 2.42 Å", "log10_prefactor": 13.9}, {"step": "Zn(C2H5)* + hfac* → Zn(C2H5)(hfac)*", "rev-vdW-DF2": [-0.28, 0.0, 12.4, 12.3, 12.3], "r²SCAN+rVV10": [-0.2, 0.05, 11.4, 11.5, 11.6], "optB88-vdW": [-0.35, 0.0, 13.0, 13.0, 12.9], "RPBE": [-0.21, 0.01, 11.9, 11.9, 11.9], "bonds_at_the_saddle": "Zn–O 2.17 Å", "log10_prefactor": 12.3}, {"step": "Zn(C2H5)(hfac)* → Zn(C2H5)(hfac)(g)", "rev-vdW-DF2": [1.12, 1.12, 6.4, 8.4, 9.7], "r²SCAN+rVV10": [1.6, 1.6, 1.3, 4.2, 6.1], "optB88-vdW": [1.38, 1.38, 3.7, 6.1, 7.8], "RPBE": [-0.45, 0.0, 13.0, 13.1, 13.1], "log10_prefactor": 18.2}, {"step": "Cu(vtms)* → Cu* + vtms*", "note": "Its top is the highest of several saddles.", "rev-vdW-DF2": [0.73, 0.81, 4.4, 5.9, 7.0], "r²SCAN+rVV10": [0.72, 0.84, 4.2, 5.7, 6.8], "optB88-vdW": [0.73, 0.79, 4.7, 6.2, 7.2], "RPBE": [1.13, 1.13, 0.9, 3.1, 4.6], "bonds_at_the_saddle": "Cu–C 3.09 Å", "log10_prefactor": 13.1}, {"step": "vtms* → vtms(g)", "rev-vdW-DF2": [0.59, 0.59, 11.5, 12.5, 13.1], "r²SCAN+rVV10": [0.9, 0.9, 8.2, 9.7, 10.8], "optB88-vdW": [0.66, 0.66, 10.7, 11.8, 12.6], "RPBE": [-0.61, 0.0, 13.0, 13.1, 13.1], "log10_prefactor": 17.7}, {"step": "Cu* → Cu(s)", "reaction_energy_eV": {"rev-vdW-DF2": -0.81, "r²SCAN+rVV10": -0.97, "optB88-vdW": -0.76, "RPBE": -0.7}}]}, {"dose": "Zn(C2H5)2", "sum": "Zn(C2H5)2(g) → Zn(C2H5)* + 1/2 C2H4(g) + 1/2 C2H6(g)", "steps": [{"step": "Zn(C2H5)2(g) → Zn(C2H5)* + C2H5*", "note": "No minimum was found for Zn(C2H5)2*, whose pieces stand for it.", "rev-vdW-DF2": [-1.07, 0.0, 4.9, 4.8, 4.8], "r²SCAN+rVV10": [-1.48, 0.0, 4.9, 4.8, 4.8], "optB88-vdW": [-1.12, 0.0, 4.9, 4.8, 4.8], "RPBE": [-0.02, 0.0, 1.7, 1.9, 2.0]}, {"step": "C2H5* → C2H4* + H*", "times": "1/2", "rev-vdW-DF2": [0.1, 0.73, 6.2, 7.4, 8.2], "r²SCAN+rVV10": [0.03, 0.69, 6.7, 7.8, 8.5], "optB88-vdW": [0.12, 0.81, 5.4, 6.7, 7.6], "RPBE": [0.2, 0.87, 4.8, 6.2, 7.2], "bonds_at_the_saddle": "C–H 1.56 Å", "log10_prefactor": 13.8}, {"step": "C2H5* + H* → C2H6*", "times": "1/2", "rev-vdW-DF2": [-0.91, 0.53, 7.3, 8.4, 9.1], "r²SCAN+rVV10": [-0.69, 0.68, 5.7, 7.0, 8.0], "optB88-vdW": [-1.0, 0.53, 7.4, 8.4, 9.1], "RPBE": [-1.3, 0.47, 8.0, 8.9, 9.6], "bonds_at_the_saddle": "C–H 1.80 Å", "log10_prefactor": 13.1}, {"step": "C2H4* → C2H4(g)", "times": "1/2", "rev-vdW-DF2": [0.43, 0.43, 11.6, 12.2, 12.6], "r²SCAN+rVV10": [0.66, 0.66, 9.1, 10.2, 10.9], "optB88-vdW": [0.43, 0.43, 11.6, 12.2, 12.6], "RPBE": [-0.23, 0.0, 13.0, 13.1, 13.1], "log10_prefactor": 16.0}, {"step": "C2H6* → C2H6(g)", "times": "1/2", "rev-vdW-DF2": [0.2, 0.2, 11.8, 12.0, 12.1], "r²SCAN+rVV10": [0.28, 0.28, 11.0, 11.3, 11.6], "optB88-vdW": [0.27, 0.27, 11.1, 11.4, 11.6], "RPBE": [-0.16, 0.0, 13.0, 13.1, 13.1], "log10_prefactor": 13.8}]}]}, "competing_reactions": {"fastest_steps_of_each_reactant_and_ligand": {"Cu(hfac)(vtms)*": [{"step": "Cu(hfac)(vtms)* → Cu(vtms)* + hfac*", "values": "as above"}, {"step": "Cu(hfac)(vtms)* → Cu(hfac)(vtms)(g)", "rev-vdW-DF2": [1.21, 1.21, 5.1, 7.3, 8.7], "r²SCAN+rVV10": [1.69, 1.69, 0.1, 3.1, 5.2], "optB88-vdW": [1.57, 1.57, 1.3, 4.1, 6.0], "RPBE": [-0.81, 0.0, 13.0, 13.1, 13.1], "log10_prefactor": 17.9}, {"step": "Cu(hfac)(vtms)* + H* → Cu(vtms)* + Hhfac*", "note": "Its top is the highest of several saddles.", "rev-vdW-DF2": [0.4, 0.88, 4.7, 6.2, 7.3], "r²SCAN+rVV10": [0.72, 1.07, 2.7, 4.6, 5.9], "optB88-vdW": [0.51, 0.93, 4.1, 5.7, 6.9], "RPBE": [-0.31, 0.8, 5.5, 6.9, 7.9], "bonds_at_the_saddle": "Cu–O 2.01 Å, O–H 1.31 Å", "log10_prefactor": 14.0}], "vtms*": [{"step": "vtms* → vtms(g)", "values": "as above"}, {"step": "vtms* → Si(CH3)3* + CH2CH*", "rev-vdW-DF2": [0.44, 0.88, 2.6, 4.2, 5.4], "r²SCAN+rVV10": [0.26, 0.8, 3.5, 5.0, 6.0], "optB88-vdW": [0.54, 0.97, 1.7, 3.5, 4.7], "RPBE": [0.67, 1.17, -0.5, 1.6, 3.2], "bonds_at_the_saddle": "C–Si 2.49 Å", "log10_prefactor": 12.0}, {"step": "vtms* → Si(CH3)2(CHCH2)* + CH3*", "rev-vdW-DF2": [0.35, 1.42, -2.9, -0.3, 1.5], "r²SCAN+rVV10": [0.13, 1.32, -1.9, 0.6, 2.3], "optB88-vdW": [0.47, 1.54, -4.2, -1.4, 0.6], "RPBE": [0.72, 1.84, -7.4, -4.0, -1.7], "bonds_at_the_saddle": "Si–C 2.25 Å", "log10_prefactor": 12.2}], "hfac*": [{"step": "hfac* → CF2C(O)CHC(CF3)O* + F*", "rev-vdW-DF2": [0.14, 0.92, 3.3, 4.9, 6.0], "r²SCAN+rVV10": [-0.16, 0.85, 4.0, 5.5, 6.5], "optB88-vdW": [0.12, 0.87, 3.8, 5.3, 6.4], "RPBE": [0.69, 1.33, -1.2, 1.2, 2.9], "bonds_at_the_saddle": "C–F 1.93 Å", "log10_prefactor": 13.0}, {"step": "hfac* → CF3C(O)CC(CF3)O* + H*", "rev-vdW-DF2": [0.37, 1.15, 1.7, 3.6, 4.9], "r²SCAN+rVV10": [0.22, 1.15, 1.8, 3.6, 4.9], "optB88-vdW": [0.46, 1.26, 0.6, 2.6, 4.1], "RPBE": [0.62, 1.3, 0.2, 2.3, 3.8], "bonds_at_the_saddle": "C–H 1.70 Å", "log10_prefactor": 13.7}], "C2H5*": [{"step": "C2H5* → C2H4* + H*", "values": "as above"}, {"step": "C2H5* → CH3CH* + H*", "rev-vdW-DF2": [0.64, 1.13, 2.2, 4.0, 5.3], "r²SCAN+rVV10": [0.53, 1.09, 2.6, 4.4, 5.6], "optB88-vdW": [0.72, 1.21, 1.3, 3.3, 4.7], "RPBE": [0.73, 1.24, 1.0, 3.0, 4.5], "bonds_at_the_saddle": "C–H 1.83 Å", "log10_prefactor": 14.0}, {"step": "C2H5* → CH2* + CH3*", "rev-vdW-DF2": [1.02, 1.55, -2.9, -0.1, 1.8], "r²SCAN+rVV10": [0.8, 1.52, -2.6, 0.1, 2.0], "optB88-vdW": [1.1, 1.58, -3.2, -0.4, 1.6], "RPBE": [1.22, 1.67, -4.2, -1.2, 0.9], "bonds_at_the_saddle": "C–C 2.34 Å", "log10_prefactor": 13.5}]}, "the_precursor_alone": {"about": "One dose and purge of the precursor on the clean face at 400 °C, in rev-vdW-DF2's simulation.", "gases_given_off_less_taken_up_per_nm2": {"Cu(hfac)(vtms)(g)": -3.3, "vtms(g)": 3.3, "HF(g)": 2.0, "Cu(hfac)2(g)": 0.3, "C2H2(g)": 0.24, "Hhfac(g)": 0.067, "H2(g)": 0.0099}, "left_on_each_nm2": {"CF3C(O)CC(CF3)O*": 2.1, "F*": 1.2, "CCO*": 1.1}, "one_of_its_routes": "Cu(hfac)(vtms)(g) → 1/2 Cu(s) + 1/2 Cu(hfac)2(g) + vtms(g)", "steps": [{"step": "Cu(hfac)(vtms)(g) → Cu(hfac)(vtms)*", "values": "as above"}, {"step": "Cu(hfac)(vtms)* → Cu(vtms)* + hfac*", "values": "as above"}, {"step": "Cu(vtms)* → Cu* + vtms*", "values": "as above"}, {"step": "Cu* + hfac* → Cu(hfac)*", "times": "1/2", "rev-vdW-DF2": [-0.62, 0.06, 11.7, 11.8, 11.9], "r²SCAN+rVV10": [-0.56, 0.12, 11.2, 11.4, 11.5], "optB88-vdW": [-0.59, 0.04, 12.0, 12.1, 12.1], "RPBE": [-1.07, 0.0, 12.4, 12.4, 12.4], "bonds_at_the_saddle": "Cu–O 3.89 Å", "log10_prefactor": 12.4}, {"step": "Cu(hfac)* + hfac* → Cu(hfac)2*", "times": "1/2", "rev-vdW-DF2": [-0.04, 0.06, 11.8, 11.9, 12.0], "r²SCAN+rVV10": [0.01, 0.12, 11.1, 11.3, 11.5], "optB88-vdW": [-0.16, 0.0, 13.0, 12.9, 12.8], "RPBE": [0.17, 0.21, 10.1, 10.5, 10.8], "bonds_at_the_saddle": "Cu–O 2.46 Å", "log10_prefactor": 12.4}, {"step": "Cu(hfac)2* → Cu(hfac)2(g)", "times": "1/2", "rev-vdW-DF2": [1.65, 1.65, 0.3, 3.3, 5.3], "r²SCAN+rVV10": [2.08, 2.08, -4.2, -0.5, 2.1], "optB88-vdW": [2.04, 2.04, -3.8, -0.1, 2.4], "RPBE": [-0.42, 0.0, 13.0, 13.1, 13.1], "log10_prefactor": 17.8}, {"step": "vtms* → vtms(g)", "values": "as above"}, {"step": "Cu* → Cu(s)", "times": "1/2", "values": "as above"}]}, "by_thermodynamics": {"about": "Each reactant's most favourable overall reaction by itself or with the film, whatever its rate, among the calculated solids and this network's gases, by rev-vdW-DF2's free energy at 300 °C.", "Cu(hfac)(vtms)": {"reaction": "Cu(hfac)(vtms)(g) → SiO2(s) + Cu(s) + 33/4 C(s) + 7/4 CH4(g) + 6 HF(g)", "electronic energy, and free energy at 200, 300 and 400 °C with each gas at 1 bar, in eV": {"rev-vdW-DF2": [-8.85, -13.02, -13.82, -14.61], "r²SCAN+rVV10": [-8.83, -13.0, -13.8, -14.59], "optB88-vdW": [-8.92, -13.08, -13.89, -14.68], "RPBE": [-7.66, -11.83, -12.64, -13.43]}, "agreement": "The functionals agree on the sign at 300 °C, where they differ by up to 1.25 eV, or 9% of its mean size."}, "Zn(C2H5)2": {"reaction": "Cu(s) + Zn(C2H5)2(g) → CuZn(s) + 3/2 C(s) + 5/2 CH4(g)", "electronic energy, and free energy at 200, 300 and 400 °C with each gas at 1 bar, in eV": {"rev-vdW-DF2": [-2.45, -3.23, -3.38, -3.52], "r²SCAN+rVV10": [-2.71, -3.5, -3.64, -3.78], "optB88-vdW": [-2.42, -3.21, -3.36, -3.49], "RPBE": [-2.02, -2.81, -2.95, -3.09]}, "agreement": "The functionals agree on the sign at 300 °C, where they differ by up to 0.69 eV, or 21% of its mean size."}}, "decomposition_in_the_gas": {"method": "Single points in Gaussian bases in our DFT code, on PBE0-D3(BJ) structures, for the single steps that a search with the learned potential OrbMol-v2 found likeliest. Saddles have transition-state theory's rates, and bonds that break without one a ceiling, from rejoining at every collision. The rates are for 10 Pa of the vapour in 100 Pa of N2, and are forward ones alone, so less is lost where the products rejoin. Surfaces, chains and routes of several steps aren't counted, and can be far faster. Against 5 measured rates of silanes' and aluminium alkyls' eliminations at high pressure, the rates were off by a mean factor of 18.1 in ωB97M-V, 19.8 in PBE0-D3(BJ) and 86.0 in r²SCAN-D4. As free-energy barriers, in ωB97M-V, 8 differences between them of over 0.2 eV (0.68 on average) were 29% off, and 100% had the right sign. So ωB97M-V missed our pass mark (tenfold, with differences under 50% off and 85% right in sign). No transition metal's rate was checked, nor the slowing at low pressure. These rates aren't in the simulation.", "Cu(hfac)(vtms)": {"fastest_at_400_°C": "Cu(hfac)(vtms) → Cu(hfac) + vtms", "log10 of a ceiling on the calculated channels' forward rate per second at 200, 300 and 400 °C": {"ωB97M-V": [1.1, 4.4, 6.4], "PBE0-D3(BJ)": [-0.4, 3.1, 5.6], "r²SCAN-D4": [-4.1, 0.1, 3.0], "ωB97M(2)": [-2.0, 1.8, 4.5], "CCSD(T)": [-1.2, 2.4, 5.0]}}, "Zn(C2H5)2": {"fastest_at_400_°C": "Zn(C2H5)2 → Zn(C2H5) + C2H5", "doubts": ["The total lacks Zn(C2H5)2 → Zn(CH3CH) + C2H6, which has no rate but may be faster."], "log10 of a ceiling on the calculated channels' forward rate per second at 200, 300 and 400 °C": {"ωB97M-V": [-8.5, -4.7, -1.7], "PBE0-D3(BJ)": [-8.0, -4.0, -0.7], "r²SCAN-D4": [-6.4, -2.9, 0.0], "ωB97M(2)": [-8.7, -5.0, -2.1], "CCSD(T)": [-8.4, -4.7, -2.1]}}}}, "simulated_growth": {"about": "Simulated every 25 °C. Growth is the metal's atoms a nm² in the last cycle, and counts from 0.15. It's unlimited, as in chemical vapour deposition, if it's over 30 or if a dose of the precursor by itself still deposits over a quarter as much after 200 to 1,900 s of it, on the shared steps, which lack any traps or routes that this cycle's add. That deposit may then still be changing, by tenfold or more. What one reactant deposits otherwise is named at about that share, and etching is a net loss of the metal. Such rates assume an endless supply of gas. Self-limited growth needn't be saturated, since the cycle may clear the residues that stop a reactant by itself. A window is where growth is self-limited, the metal's share of the deposit is within 9 at.% of the film's, the precursor doesn't go on depositing with its residues, and no foreign solid is named. One is named only if it's favoured at the end of every dose (in unlimited growth, of the precursor's), among the elements and the incomplete set of compounds, nearly all binary, that were calculated. The face also has to hold over one atom a nm² of each of its foreign elements, even if only in whole ligands, so a solid may be favoured within a window too. Of several, the one that gains most for each of its atoms is named, though another may be more stable. Wherever growth passed those tests as self-limited, up to five cycles were also run with the precursor's dose 100 times as long, and likewise with that of any co-reactant with Al or Zn. The precursor's part of a deposit is its metal, and that co-reactant's is all the rest. Unless that part was then under 4.5 atoms a nm², or under 7.5 times the usual growth, whole runs followed with the dose 10 and 100 times as long, and one that swings gives its mean. A rise from one length to the next is steep if each usual dose's length adds over 0.15 atoms a nm², and over a quarter of the usual growth. Growth doesn't count as self-limited where that part passes 45 atoms a nm² (80 for the precursor on a metal, with a co-reactant of Si or B, or with one of Al or Zn where the precursor alone deposits under 0.15) with or after a steep rise, even if it then levels off. Where the hundredfold dose gave under 45, but over 13.5 and over 22.5 times the usual growth, a dose 1,000 times as long was run too, which counts only if its own rise is steep. All those runs start from the clean face, which a longer dose can poison sooner, so a rise can be missed. The amounts are given up to 400 °C, and not for the further runs. All four functionals put every checked deposition from a halide, a carbonyl or RuO4 too far uphill, by about half of its enthalpy's mean size, so a lack of growth, or etching, may be false even where they agree.", "doubt": "The precursor's carbon has no sink in the model's main runs, so any that stays shuts the face, and limits the growth by assumption. A lack of deposition by the precursor alone, or a window's upper end, is therefore no sign that it's stable. In the other limit, if its carbon can also become graphite with no barrier, which may be too easy, the precursor alone still stops up to 650 °C in rev-vdW-DF2. Other residues, or fragments that don't reach bare C, can still shut the face, so that is no sign of stability either. Zn leaves as fast as its vapour pressure in the model allows at 100 °C in rev-vdW-DF2; 200 to 650 °C in r²SCAN+rVV10. That rate is an upper bound, and the pressure can be several powers of ten off, so any etching, onset or end of growth there is unsure.", "rev-vdW-DF2": {"outcomes": {"100 to 500 °C": "self-limited growth, with solid C favoured", "525 to 650 °C": "self-limited growth"}, "°C": [100, 150, 200, 250, 300, 350, 400], "Cu in a cycle": [3.0], "Cu from the precursor alone, with no sink for its carbon": [0, 0, 0, 0], "Cu from the precursor alone, if its residues can form solids, and its carbon graphite, with no barrier": [0, 0, 0, 0], "C left in broken ligands by its first dose": [2.7, 12, 13, 13]}, "r²SCAN+rVV10": {"outcomes": {"75 °C": "growth, off the film's composition, with solid C favoured; the co-reactant by itself, from the clean face, goes on depositing its own metal", "100 to 550 °C": "the cycles deposit an excess of the co-reactant's metal, off the film's composition, with solid C favoured; the co-reactant by itself, from the clean face, goes on depositing its own metal", "575 to 625 °C": "the cycles deposit an excess of the co-reactant's metal, off the film's composition; the co-reactant by itself, from the clean face, goes on depositing its own metal", "650 °C": "growth; the deposit rises steeply with a longer dose of Zn(C2H5)2, to several layers"}, "°C": [100, 150, 200, 250, 300, 350, 400], "Cu in a cycle": [4.1], "Zn in a cycle": [88, 2100, 25000, 190000, 1000000, 4200000, 9100000], "Cu from the precursor alone, with no sink for its carbon": [0, 0, 0, 0, 0, 0, 0], "Cu from the precursor alone, if its residues can form solids, and its carbon graphite, with no barrier": [0, 0, 0, 0, 0, 0, 0], "atoms from Zn(C2H5)2 alone, in one dose after a long exposure of the clean face": [90, 2100, 25000, 190000, 1000000, 4200000, 9100000], "atoms a nm² in a cycle with longer doses of Zn(C2H5)2": {"50 °C": {"times as long": [1, 100], "Zn": [13, 140]}}, "C left in broken ligands by its first dose": [3.9, 12, 8.2, 8.5]}, "optB88-vdW": {"outcomes": {"100 to 525 °C": "self-limited growth, with solid C favoured", "550 to 650 °C": "self-limited growth"}, "°C": [100, 150, 200, 250, 300, 350, 400], "Cu from the precursor alone, with no sink for its carbon": [0.016, 0.016, 0, 0, 0], "Cu from the precursor alone, if its residues can form solids, and its carbon graphite, with no barrier": [0.016, 0.016, 0, 0, 0], "C left in broken ligands by its first dose": [0.4, 12, 12]}, "RPBE": {"outcomes": {"50 to 650 °C": "no growth of Cu"}, "°C": [100, 150, 200, 250, 300, 350, 400], "Cu in a cycle": [0, 0, 0, 0, 0, 0, 0], "Cu from the precursor alone, with no sink for its carbon": [0, 0, 0, 0, 0, 0, 0], "Cu from the precursor alone, if its residues can form solids, and its carbon graphite, with no barrier": [0, 0, 0, 0, 0, 0, 0], "C left in broken ligands by its first dose": [0, 0, 0, 0, 0, 0, 0], "at_400_°C_where_the_cycles_give_no_growth": {"left_on_each_nm2": {}, "most_limiting_step": "Cu(hfac)(vtms)* → Cu(vtms)* + hfac*, in the dose and purge of Cu(hfac)(vtms). Its barrier on the bare face is 0.07 eV. Made ten times faster both ways, it raises the growth a few cycles later from 6e-07 to 1.6e-06, the most of 53 tried that pile up no residue. Over the last 20 of 200 more cycles the mean growth is 1.6e-06 with that haste, and 6e-07 without."}}}, "one_simulated_cycle": {"about": "Cycle 100 of rev-vdW-DF2's simulation at 75 °C, on each nm². Only the largest amounts are given.", "doses": [{"dose": "Cu(hfac)(vtms)", "gases_given_off_less_taken_up": {"Hhfac(g)": 0.39, "C2H4(g)": 0.38, "C2H6(g)": 0.14, "H2(g)": 0.03}, "left_after_its_purge": {"Zn*": 16, "Zn(hfac)*": 2.4, "hfac*": 2.3, "F*": 0.16, "CF3C(O)CC(CF3)O*": 0.11, "CCO*": 0.069}}, {"dose": "Zn(C2H5)2", "gases_given_off_less_taken_up": {"Zn(C2H5)2(g)": -8.9, "C2H4(g)": 5.7, "C2H6(g)": 3.2, "H2(g)": 1.1, "Zn(g)": 0.53}, "left_after_its_purge": {"Zn*": 18, "Zn(C2H5)*": 4.1, "F*": 0.15, "H*": 0.12, "CCO*": 0.069}}]}}